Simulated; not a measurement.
{"formula": "La2Pd5Zn", "space_group": "I4mm", "property": "plasma frequency and Fermi velocity", "method": {"name": "r²SCAN", "program": "The DFT code and BoltzTraP2 26.3.1", "known_error": "In our tests on 28 metals, its plasma frequencies missed the measured ones by 13% in the median and were mostly too high, most of all in the magnets Fe and FeSn, at 1.7 and 2.6 times the measured."}, "notes": ["BoltzTraP2 interpolated the bands from 126 irreducible k-points. The sums over the Fermi surface are at 300 K, without spin–orbit coupling. The plasma frequency is Drude's, unscreened. All electrons are taken to have one mean free path λ, which isn't calculated. Correlations that make electrons heavier are left out."], "values": {"plasma_frequency_eV": 2.48, "rms_fermi_velocity_1e5_m_per_s": 2.83, "resistivity_times_mean_free_path_1e-16_ohm_m2": 28.4, "lowest_plasma_frequency_eV": 2.34, "highest_plasma_frequency_eV": 2.54, "resistivity_times_mean_free_path_along_best_axis_1e-16_ohm_m2": 27.4, "resistivity_times_mean_free_path_along_worst_axis_1e-16_ohm_m2": 30.6}, "structure": {"cell": {"a": 6.228, "c": 8.319}, "sites": [["La", "4b", 0, 0.5, 0], ["Pd", "2a", 0, 0, 0.0109], ["Pd", "8c", 0.2217, 0.2217, 0.2562], ["Zn", "2a", 0, 0, 0.706]], "relaxed_in": "r²SCAN", "starting_structure": "a calculated one from the Alexandria database"}, "ground_state": {"method": "r²SCAN", "program": "dft", "energy_above_hull_meV_per_atom": 100, "magnetic_order": "none"}, "notes_on_the_results": {"notes": ["The plasma frequency is 2.54 eV in the ab plane and 2.34 along c, with a root mean square of 2.48. On their own k-mesh, these sums have 0.59 states per eV and atom at the Fermi level.", "The resistivity times λ is 27.4 × 10⁻¹⁶ Ω m² in the ab plane and 30.6 along c, with a harmonic mean of 28.4."]}, "run_times": {"this_property": ["r²SCAN single point with band energies, 2 runs (8 atoms, 7×7×7 k-mesh): 37 s (bands at 59 k-points) and 54 s (bands at 126 k-points) on 4 vCPUs (Intel Xeon).", "r²SCAN single point with band energies (8 atoms, 7×7×7 k-mesh, bands at 320 k-points): 20 s on 16 vCPUs (AMD EPYC).", "BoltzTraP2, band interpolation and Boltzmann transport, 2 runs (8 atoms, 4 bands): 5 s (126 irreducible k-points) and 6 s (59 irreducible k-points) on 4 vCPUs (AMD EPYC).", "Together these used 12 vCPU-minutes."]}}